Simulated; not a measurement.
{"formula": "BaNiGe", "space_group": "C2/m", "property": "Bader charges", "method": {"name": "r²SCAN, with Bader's analysis of the density", "program": "our DFT code", "known_error": "In our tests on over 100 crystals, our DFT code's and VASP's mean charges of an element differed by 0.01 e in the median, and by about 0.3 e at most, in perchlorates, where our DFT code's match a calculation with all the electrons."}, "notes": ["A Bader charge is not an oxidation state: in a salt it's usually smaller, and in an alloy it also counts how the atoms share the space.", "Our own script averages the atoms' charges, and gives any maximum of the density on a bond between two like atoms of a non-metal or metalloid to those atoms.", "Electrons between the atoms, as in an electride, count as an atom's unless the density has a maximum there."], "structure": {"cell": {"a": 12.429, "b": 4.174, "c": 6.009, "beta": 103.55}, "sites": [["Ba", "4i", 0.1014, 0, 0.3056], ["Ni", "4i", 0.2097, 0, 0.8881], ["Ge", "4i", 0.3696, 0, 0.1834]], "relaxed_in": "r²SCAN", "starting_structure": "a calculated one from the Alexandria database"}, "values": {"mean_charges_e": {"Ba": 1.23, "Ni": -0.44, "Ge": -0.79}, "mean_basin_volumes_Å3": {"Ba": 28.9, "Ni": 17.9, "Ge": 29.1}}, "ground_state": {"method": "r²SCAN", "program": "our DFT code", "energy_above_hull_meV_per_atom": 0, "magnetic_order": "none"}, "run_times": {"this_property": ["Our DFT code, r²SCAN single point with Bader charges (6 atoms, 576 k-points): 85 s on 4 vCPUs (Intel Xeon)."]}}